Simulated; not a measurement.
{"material": "amorphous Ta₄₈Hf₄₀Si₁₂ oxide", "family": "amorphous high-κ oxides", "design": {"base": "Ta", "second": "Hf", "second_percent": 40, "third": "Si", "third_percent": 12, "fourth": null, "fourth_percent": 0, "nitrogen": 0}, "nominal_atomic_percent": {"Hf": 12.35, "O": 69.14, "Si": 3.7, "Ta": 14.81}, "method": "One cell of this glass, which learned potentials quenched from the melt and DFT then relaxed. One cell's values scatter about the glass's. Springs kept the hot anions from pairing. So fast a quench leaves more disorder than a real glass has, and the composition may really crystallise or unmix. VASP then calculated the cells in r²SCAN+rVV10 at one k-point, without spin. A learned potential proposes how the ions follow a strain or a field, and directions in which it slides are pinned. That can leave one cell's modulus a fifth too high. The moduli are Voigt's averages, an upper bound. Neighbours are counted within 1.32 times the cation's usual distance to its three nearest anions, and their means are over the cations. The mean bond length averages each kind of bond's median. The formation energy is from the elements' crystals and molecules, with no correction. The electrons' responses are plain r²SCAN's. The spectrum is of independent electrons on a finer mesh, with the empty bands raised by HSE06's shift. Tauc's line is fitted where α is 30,000 to 200,000 per cm, and no gap is given where it ends well below the cells' lowest transitions. The index is at 633 nm, from ε∞ in a finite field, with that spectrum's dispersion.", "check_against_measurements": {"summary": "Against measurements on dense films and bulk glasses of oxides and oxynitrides, this method's mean error, and its root-mean-square error in a change, were: density 1% low and 5% (45 cases); Young's modulus 18% low and 21% (29 cases); index 1% high and 3% (34 cases); dielectric constant κ 3% low and 37% (76 cases); Tauc gap 13% low and 23% (31 cases, and 1 with no value). Over amorphous materials of all sorts, they were 1% high and 2% for 50 bond lengths, and 1% high and 13% for 53 coordination numbers. No formation energy or thermal conductivity was compared.", "properties": {"density": {"bar": "met", "least_change_taken_as_resolved": "12%"}, "Young's modulus": {"bar": "missed, with an error in a change of 21% (23% among films), against a bar of 11% and 64% for predicting no change", "least_change_taken_as_resolved": "26%"}, "refractive index": {"bar": "missed, with an error in a change of 4.1% among films, against a bar of 3.5% and 19% for predicting no change", "least_change_taken_as_resolved": "7%"}, "dielectric constant κ": {"bar": "missed, with an error in a change of 37% (45% among films), against a bar of 15% and 90% for predicting no change", "least_change_taken_as_resolved": "57%"}, "Tauc gap": {"bar": "missed, with an error in a change of 23%, against a bar of 9% and 39% for predicting no change", "least_change_taken_as_resolved": "26%"}, "mean bond length": {"bar": "missed, with an error in a change of 2.7% among films, against a bar of 2% and 22% for predicting no change", "least_change_taken_as_resolved": "4%"}, "mean coordination number": {"bar": "missed, with an error in a change of 13% (15% among films), against a bar of 10% and 69% for predicting no change", "least_change_taken_as_resolved": "17%"}}}, "atoms_in_the_cell": {"Hf": 12, "O": 70, "Si": 3, "Ta": 16}, "density_g_per_cm3": 7.319, "youngs_modulus_gpa": 93.356, "mean_coordination": 5.645, "mean_bond_length_angstrom": 1.991, "formation_energy_ev_per_atom": -3.244, "bulk_modulus_gpa": 68.595, "shear_modulus_gpa": 36.663, "failures": [], "structure_from_the_learned_potential": {"cubic_cell_side_angstrom": 11.3, "positions_angstrom": {"Hf": [[0.343, 0.755, 3.523], [1.708, 3.813, 9.467], [9.311, 1.969, 5.404], [1.791, 1.207, 6.532], [3.651, 8.174, 5.218], [6.534, 11.147, 4.875], [10.286, 2.459, 8.457], [10.102, 4.506, 2.931], [9.55, 5.407, 6.285], [8.378, 11.014, 7.713], [9.641, 4.485, 11.262], [7.996, 1.624, 2.078]], "O": [[0.056, 6.239, 6.496], [6.737, 7.98, 2.732], [11.231, 1.278, 5.47], [2.533, 6.394, 4.792], [0.456, 8.698, 0.335], [5.468, 2.455, 8.24], [1.555, 1.779, 2.418], [0.487, 7.383, 2.852], [7.401, 7.238, 9.769], [2.34, 2.743, 5.278], [11.204, 8.537, 5.222], [6.291, 1.179, 0.981], [6.569, 9.399, 0.236], [9.796, 1.509, 3.313], [4.866, 5.158, 0.167], [9.802, 9.602, 7.013], [7.465, 9.4, 8.484], [1.873, 6.005, 9.208], [8.702, 1.726, 7.313], [5.319, 7.168, 4.971], [5.002, 0.708, 3.744], [4.315, 0.925, 10.152], [0.971, 10.807, 7.279], [0.094, 3.915, 1.405], [8.815, 3.87, 4.611], [2.898, 4.369, 2.569], [7.164, 9.263, 5.12], [8.948, 3.272, 1.581], [9.766, 0.39, 9.192], [6.428, 3.497, 2.284], [0.849, 4.685, 4.131], [8.72, 5.496, 8.08], [7.138, 5.614, 3.959], [2.239, 8.452, 6.61], [3.595, 0.71, 7.314], [10.075, 6.036, 4.29], [4.777, 7.427, 9.606], [0.188, 10.343, 2.594], [9.513, 5.727, 1.629], [6.418, 3.881, 6.162], [11.014, 3.987, 9.609], [9.069, 2.555, 10.168], [3.702, 4.373, 9.021], [2.576, 7.289, 11.23], [8.672, 7.278, 5.968], [1.648, 2.305, 10.852], [7.261, 0.56, 9.462], [7.437, 10.886, 2.82], [9.205, 8.833, 0.885], [10.758, 6.221, 10.74], [3.669, 10.925, 1.675], [6.388, 0.179, 6.907], [4.997, 10.018, 8.97], [5.013, 6.156, 2.563], [2.341, 4.66, 11.26], [7.902, 4.891, 10.513], [9.257, 8.888, 3.342], [8.621, 11.224, 5.509], [3.039, 8.927, 3.531], [4.764, 3.957, 4.061], [1.085, 2.332, 8.072], [6.169, 5.374, 8.482], [3.926, 2.657, 1.175], [4.638, 10.009, 5.121], [8.75, 0.528, 0.532], [10.23, 3.507, 6.705], [2.105, 0.13, 4.6], [0.33, 8.344, 8.796], [7.334, 1.881, 4.27], [3.772, 4.655, 6.341]], "Si": [[8.616, 0.977, 10.284], [6.076, 6.786, 3.619], [7.602, 5.751, 9.203]], "Ta": [[3.582, 10.775, 3.632], [4.543, 0.968, 0.664], [4.799, 4.402, 1.898], [8.986, 8.926, 5.295], [6.264, 8.753, 9.737], [0.561, 6.637, 4.678], [1.8, 3.223, 1.176], [10.851, 8.73, 1.966], [7.676, 9.299, 1.829], [0.807, 7.322, 10.31], [5.081, 4.141, 7.632], [2.842, 4.376, 4.622], [3.641, 6.091, 10.282], [6.712, 3.781, 4.347], [0.496, 9.069, 7.066], [5.112, 0.519, 8.358]]}}, "structure_relaxed_by_dft": {"cubic_cell_side_angstrom": 11.229, "positions_angstrom": {"Hf": [[0.173, 0.5, 3.412], [1.815, 3.644, 9.349], [9.192, 1.957, 5.282], [1.742, 1.103, 6.341], [3.687, 8.119, 5.124], [6.397, 11.075, 4.796], [10.247, 2.448, 8.255], [10.227, 4.745, 3.002], [9.486, 5.657, 6.633], [8.265, 10.912, 7.695], [9.754, 4.342, 11.068], [7.997, 1.783, 2.031]], "O": [[11.204, 6.606, 6.85], [6.474, 7.992, 2.51], [11.096, 1.244, 5.362], [2.672, 6.262, 4.845], [0.43, 8.34, 0.51], [5.617, 2.431, 7.948], [1.255, 1.693, 2.303], [0.691, 7.412, 3.185], [7.252, 7.291, 10.091], [2.361, 2.653, 5.172], [10.797, 8.53, 5.21], [6.312, 1.254, 0.904], [6.358, 9.605, 0.24], [9.573, 1.299, 3.28], [4.966, 5.006, 0.116], [9.623, 9.425, 7.165], [7.276, 9.286, 8.422], [1.916, 5.835, 9.145], [8.646, 1.656, 7.182], [5.315, 7.076, 4.86], [4.963, 0.587, 3.483], [4.323, 1.153, 10.007], [0.973, 10.607, 7.087], [0.224, 4.178, 1.37], [8.807, 3.721, 4.209], [2.921, 4.226, 2.563], [6.932, 9.181, 4.876], [9.134, 3.447, 1.594], [9.706, 0.448, 9.106], [6.514, 3.437, 2.252], [0.913, 4.734, 4.201], [8.76, 5.656, 8.475], [7.187, 5.669, 3.716], [1.861, 8.206, 6.067], [3.535, 0.754, 7.214], [10.122, 5.95, 4.65], [4.708, 7.386, 9.457], [11.179, 9.985, 2.638], [9.862, 6.349, 1.954], [6.69, 4.276, 6.161], [11.054, 3.897, 9.442], [8.967, 2.67, 9.934], [3.785, 4.259, 8.896], [2.659, 7.098, 11.173], [8.354, 7.248, 6.079], [1.552, 2.211, 10.78], [7.204, 0.581, 9.387], [7.406, 10.953, 2.775], [9.07, 8.941, 0.845], [10.704, 6.099, 10.601], [3.543, 10.803, 1.496], [6.312, 0.08, 6.857], [4.814, 10.028, 8.959], [4.916, 6.023, 2.491], [2.49, 4.469, 11.133], [7.931, 4.976, 10.861], [8.951, 8.662, 3.324], [8.533, 10.977, 5.499], [3.264, 8.732, 3.335], [4.858, 3.896, 4.024], [1.07, 2.26, 7.883], [6.222, 5.286, 8.742], [3.887, 2.509, 1.219], [4.448, 10.03, 5.139], [8.776, 0.769, 0.489], [9.972, 3.63, 6.611], [2.009, 0.043, 4.408], [0.605, 8.4, 8.875], [7.161, 1.896, 4.473], [3.908, 4.52, 6.285]], "Si": [[8.56, 1.077, 10.157], [6.012, 6.759, 3.447], [7.557, 5.812, 9.544]], "Ta": [[3.504, 10.622, 3.447], [4.585, 0.889, 0.586], [4.83, 4.258, 1.844], [8.763, 8.857, 5.264], [6.097, 8.766, 9.741], [0.71, 6.723, 4.905], [1.78, 3.136, 1.177], [10.562, 8.244, 2.017], [7.549, 9.35, 1.801], [0.899, 7.183, 10.283], [5.259, 4.164, 7.564], [2.912, 4.305, 4.579], [3.719, 5.922, 10.165], [6.802, 3.882, 4.334], [0.281, 8.912, 7.068], [5.036, 0.547, 8.256]]}}, "run_times": ["melt and quench on the learned potential PET-MAD-S 1.6, 6 runs (97 to 104 atoms): 7,212 to 8,776 s each on 4 vCPUs (AMD EPYC).", "r²SCAN+rVV10 relaxation in VASP, 6 runs (97 to 104 atoms): 458 to 3,772 s each on 16 vCPUs (AMD EPYC, Intel Xeon).", "r²SCAN response to a field in VASP, 4 runs (97 to 104 atoms): 937 to 4,345 s each on 16 vCPUs (AMD EPYC, Intel Xeon).", "r²SCAN response to a field in VASP (again, by damped steps, as the Born charges had missed their sum rule), 2 runs (97 to 104 atoms): 2,026 to 3,467 s each on 16 vCPUs (AMD EPYC).", "r²SCAN+rVV10 force constants in VASP, 4 runs (97 to 104 atoms): 519 to 882 s each on 16 vCPUs (AMD EPYC, Intel Xeon).", "r²SCAN+rVV10 elastic constants in VASP, 6 runs (97 to 104 atoms): 806 to 1,398 s each on 16 vCPUs (AMD EPYC, Intel Xeon).", "HSE06 levels in VASP, 4 runs (97 to 104 atoms): 212 to 348 s each on 16 vCPUs (AMD EPYC, Intel Xeon).", "r²SCAN optical spectrum in VASP, 4 runs (97 to 104 atoms): 492 to 811 s each on 16 vCPUs (AMD EPYC, Intel Xeon)."]}